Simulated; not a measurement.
{"series": "Y on B's site in different crystals", "what_changes": "the host, in order of its band gap", "about": "These values are gathered from the members' own records, and the series may have further members that aren't given here. A pair of members is compared in the methods that have both. The methods disagree on it if two put it in opposite orders, each by more than any stated margin, and it's otherwise too close to tell if one is within that margin. Signs are counted likewise. A percentage is null where the mean size is within the margin. Agreement between methods doesn't show that they're right.", "quantities": [{"quantity": "the donor level, at which it stops being positive, in eV below the conduction-band bottom", "methods_and_checks": ["Each member is one guest atom in a supercell at one k-point, corrected for the cell's size, and usually by a larger cell in r²SCAN, which in narrow gaps has four. With VASP its structures were searched for in PBEsol and relaxed in r²SCAN, with rVV10 where that is named. The hybrids HSE06 and DD-RSH-CAM, in our DFT code, start mainly from those and from each other's, and r²SCAN's levels are set against HSE06's band edges, so the three aren't independent. Spin–orbit coupling is left out. Where an element has several sites, members may be on different ones. A value that isn't settled is left out, and the members' own records have further doubts. On 104 measured levels r²SCAN was 14% of the gap off on average, which passed our mark. It missed on 3d metals on a site and in Ge. On 105 measured levels HSE06 was 13% of the gap off on average, which passed our mark. It missed on 3d metals on a site, on interstitials and in Ge. On 98 measured levels DD-RSH-CAM was 16% of the gap off on average, which passed our mark. It missed on 3d metals on a site, on interstitials, in Ge, on single acceptors, on interstitial hydrogen and on 3d metals. The tests of the method as it's run here weren't blind: the calculation, and our rules for which values count, were refined after results on those cases had been seen, though nothing was fitted to them. In earlier blind tests against measurement, all three passed our mark on hydrogen and missed it on single donors, and r²SCAN passed it on 3d metals and missed it on single acceptors. A level in the gap is never negative, so the tally of signs says nothing here."], "members": [{"member": "BP (F-43m)", "note": "It isn't settled in HSE06 and DD-RSH-CAM. At a charge of +2 the larger supercell gave no usable energy for its lowest state.", "r²SCAN": 1.58}, {"member": "Al7BN8 (Cm)", "note": "It rests on a trapped carrier's orbital in r²SCAN. It isn't settled in HSE06.", "r²SCAN": 4.95, "DD-RSH-CAM": 5.62}, {"member": "BN (P6_3/mmc)", "note": "It rests on a trapped carrier's orbital in r²SCAN+rVV10.", "r²SCAN+rVV10": 4.31, "HSE06": 4.87, "DD-RSH-CAM": 5.42}, {"member": "BN (F-43m)", "note": "It rests on a trapped carrier's orbital in r²SCAN.", "r²SCAN": 5.16, "HSE06": 5.5, "DD-RSH-CAM": 5.82}], "agreement": {"margin": 0.05, "all methods": {"on_each_member's_sign": {"agree": 3, "disagree": 0}, "on_each_pair's_order": {"agree": 2, "disagree": 0}}, "DD-RSH-CAM against r²SCAN": {"on_each_member's_sign": {"agree": 2, "disagree": 0}, "on_each_pair's_order": {"agree": 1, "disagree": 0}, "mean_difference": 0.665, "mean_absolute_difference_as_percent_of_the_mean_size": 13.2, "mean_absolute_difference_in_changes_between_members_as_percent_of_their_mean_size": 4.8}}}, {"quantity": "formation energy from the elements at 0 K, with the Fermi level in mid-gap, in eV", "methods_and_checks": ["The guest comes from its element at 0 K, and any atom that it replaces returns to its own, so no compound limits their chemical potentials. The Fermi level is in the middle of HSE06's gap, and each method has its own lowest charge there. The elements have r²SCAN's structures and magnetic orders in each method, but for weak moments and moves worth under 0.05 eV, and any change that r²SCAN found in a larger supercell is added in each. Unless it's noted otherwise, the r²SCAN and rev-vdW-DF2 values are VASP's, shifted by our DFT code's difference from it on single points in r²SCAN. The HSE06 value comes from the same code and supercells as its levels, with no dispersion forces. The rev-vdW-DF2 value comes from single points in VASP on r²SCAN's structures and spins, at each charge within 0.5 eV of the lowest in r²SCAN. HSE06's and rev-vdW-DF2's formation energies haven't been checked against measurements."], "members": [{"member": "BP (F-43m)", "note": "At a charge of +2 the larger supercell gave no usable energy for its lowest state.", "r²SCAN": 5.39, "rev-vdW-DF2": 5.11}, {"member": "Al7BN8 (Cm)", "note": "HSE06's value rests on elemental Y, and a hybrid is poorly suited to a metal with partly filled d bands.", "r²SCAN": -2.21, "HSE06": -2.26, "rev-vdW-DF2": -1.76}, {"member": "BN (P6_3/mmc)", "note": "HSE06's value rests on elemental Y, and a hybrid is poorly suited to a metal with partly filled d bands.", "r²SCAN+rVV10": 3.3, "HSE06": 3.67, "rev-vdW-DF2": 3.36}, {"member": "BN (F-43m)", "note": "HSE06's value rests on elemental Y, and a hybrid is poorly suited to a metal with partly filled d bands.", "r²SCAN": 9.84, "HSE06": 9.71, "rev-vdW-DF2": 9.7}], "agreement": {"margin": 0.1, "all methods": {"on_each_member's_sign": {"agree": 4, "disagree": 0}, "on_each_pair's_order": {"agree": 5, "disagree": 0}}, "r²SCAN against rev-vdW-DF2": {"on_each_member's_sign": {"agree": 3, "disagree": 0}, "on_each_pair's_order": {"agree": 3, "disagree": 0}, "mean_difference": -0.01, "mean_absolute_difference_as_percent_of_the_mean_size": 5.3, "mean_absolute_difference_in_changes_between_members_as_percent_of_their_mean_size": 6.4}, "HSE06 against rev-vdW-DF2": {"on_each_member's_sign": {"agree": 3, "disagree": 0}, "on_each_pair's_order": {"agree": 3, "disagree": 0}, "mean_difference": -0.06, "mean_absolute_difference_as_percent_of_the_mean_size": 5.5, "mean_absolute_difference_in_changes_between_members_as_percent_of_their_mean_size": 7.1}}}]}